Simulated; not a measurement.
{"material": "amorphous Sc₀.₉Hf₀.₁O₁.₅₅ on InP", "family": "amorphous insulators on silicon, germanium and other cubic channels", "design": {"channel": "InP", "host": "Sc", "guest": "Hf", "share": 0.1, "nitrogen": 0}, "what": "one cell of amorphous Sc₀.₉Hf₀.₁O₁.₅₅", "formula": "Hf4Sc36O62", "method": "Quenched from the melt with the learned potential PET-MAD, which also gave the vibrations, and relaxed with its cell in r²SCAN (our DFT code). The gap with vibrations is from one snapshot, so its difference from the gap at rest is noisy. A gap is at Γ. It passes over one filled level for every 20 anions, and up to as many empty ones that are spread over fewer than ten atoms. Our DFT code is version 0.2.0, and VASP is version 6.6.1, in our patched build r10. PET-MAD gives forces in two ways, as the gradient of its energy and by a quicker direct prediction, which needn't agree with it. This cell was quenched with the gradient, and the glasses in the method's own check against measurements with the direct forces. The optical permittivity is from r²SCAN in VASP.", "check_against_measurements": {"summary": "This method failed its check, against internal photoemission from one group on 12 channels and photoemission from seven groups on silicon. Between channels, a change in the insulator's conduction edge over the channel's valence edge was 0.68 eV off (root mean square), where 0.5 was allowed and predicting no change gives 0.70. A change of insulator was 0.69 eV off for electrons, against 0.64, and 0.87 for holes, against 0.92. Without silica, both were about twice as far off as predicting no change. Against internal photoemission, the conduction edges of insulators other than silica lay 0.5 eV too low on silicon, on average, and 0.5 eV too high on germanium. Barriers for holes were 0.7 eV too high on average, and Al₂O₃'s and HfO₂'s on silicon 0.9 to 2.3 eV too high. Nine of the alloy channels weren't compared, SiGe among them. The channel's gap, which the barrier for electrons subtracts, is unchecked, as are the density, the permittivity and the bonds.", "properties": {}}, "caveats": ["By our own rule, a cell is partly crystallised if its cations' strongest Bragg peak is over half a perfect crystal's. Glassy ones have 0.15 to 0.4 of it, and some lie between.", "The hybrid's gaps of these glasses can miss those of real films by about 2 eV either way. Silica's is 9.9 eV against a measured 8.9 (Afanas'ev and Stesmans, 2000)."], "quench_ps": 13.8, "partly_crystallised": false, "density_g_cm3": 4.326, "optical_permittivity_zz": 4.134, "gap_ev": {"r2scan": 4.355, "hse06": 5.535, "dielectric_dependent_pbe0": 6.219, "dielectric_dependent_pbe0_with_vibrations": 5.864}, "cations": {"Hf": {"anions_around": 6.5, "median_bond_angstrom": 2.13}, "Sc": {"anions_around": 5.75, "median_bond_angstrom": 2.101}}, "largest_force_left_ev_angstrom": 0.028, "structure_from_learned_potential": {"lattice_angstrom": [[10.851, 0.0, 0.0], [0.0, 10.851, 0.0], [0.0, 0.0, 10.851]], "sites_fractional": [["O", 0.3352, 0.5056, 0.4869], ["Sc", 0.4388, 0.8901, 0.0801], ["Sc", 0.5488, 0.9127, 0.3974], ["Sc", 0.5947, 0.658, 0.02], ["O", 0.3647, 0.3093, 0.8961], ["O", 0.159, 0.3387, 0.4696], ["O", 0.9393, 0.9442, 0.8993], ["Sc", 0.9642, 0.9866, 0.4865], ["Sc", 0.5303, 0.9192, 0.7504], ["Sc", 0.4591, 0.1675, 0.6229], ["O", 0.8868, 0.457, 0.0748], ["O", 0.4931, 0.4051, 0.3449], ["Sc", 0.0429, 0.4291, 0.8685], ["Sc", 0.2064, 0.8881, 0.667], ["O", 0.6271, 0.5385, 0.1532], ["O", 0.3839, 0.8039, 0.7004], ["O", 0.5359, 0.7649, 0.1765], ["O", 0.9443, 0.5973, 0.5181], ["Sc", 0.0281, 0.6588, 0.3654], ["O", 0.2811, 0.984, 0.529], ["Sc", 0.1188, 0.8707, 0.9414], ["Hf", 0.3459, 0.694, 0.8578], ["O", 0.6794, 0.5374, 0.3951], ["O", 0.4966, 0.795, 0.9121], ["O", 0.6977, 0.921, 0.8151], ["Sc", 0.7721, 0.4648, 0.2471], ["O", 0.7761, 0.2999, 0.5387], ["Sc", 0.7595, 0.6552, 0.5166], ["O", 0.3374, 0.2025, 0.3478], ["Sc", 0.8587, 0.8959, 0.7319], ["O", 0.4234, 0.7647, 0.418], ["O", 0.688, 0.7949, 0.4084], ["Sc", 0.3246, 0.4072, 0.0516], ["O", 0.4864, 0.3495, 0.659], ["O", 0.4247, 0.5533, 0.9597], ["O", 0.2089, 0.3025, 0.172], ["O", 0.3829, 0.97, 0.2488], ["Sc", 0.2058, 0.154, 0.4819], ["O", 0.3636, 0.5567, 0.7268], ["O", 0.1182, 0.0144, 0.0758], ["O", 0.8535, 0.9561, 0.1622], ["Sc", 0.7898, 0.5355, 0.771], ["Sc", 0.9499, 0.2885, 0.476], ["O", 0.0218, 0.8641, 0.6349], ["Sc", 0.9041, 0.6431, 0.0384], ["O", 0.8374, 0.7144, 0.6884], ["Hf", 0.2661, 0.1206, 0.1839], ["O", 0.2802, 0.2149, 0.6526], ["O", 0.1097, 0.486, 0.7039], ["Hf", 0.5021, 0.1629, 0.9726], ["O", 0.7, 0.2886, 0.1907], ["O", 0.9688, 0.2134, 0.1367], ["Sc", 0.7582, 0.9518, 0.988], ["O", 0.8728, 0.6408, 0.2426], ["O", 0.6658, 0.5418, 0.6332], ["O", 0.1217, 0.5295, 0.273], ["O", 0.7594, 0.7587, 0.0437], ["O", 0.147, 0.0299, 0.3208], ["O", 0.8757, 0.1279, 0.3846], ["Sc", 0.2874, 0.4033, 0.3382], ["O", 0.3496, 0.5362, 0.1982], ["O", 0.3374, 0.068, 0.012], ["O", 0.56, 0.219, 0.4785], ["O", 0.665, 0.5385, 0.8938], ["O", 0.5542, 0.9933, 0.5715], ["Sc", 0.202, 0.6444, 0.1416], ["Sc", 0.0392, 0.9087, 0.2102], ["Sc", 0.0362, 0.3839, 0.1755], ["Sc", 0.9905, 0.1224, 0.9796], ["O", 0.0416, 0.1371, 0.5534], ["O", 0.955, 0.6049, 0.8548], ["Sc", 0.5138, 0.5893, 0.2852], ["Sc", 0.5041, 0.4372, 0.8218], ["O", 0.1804, 0.7173, 0.5449], ["Sc", 0.3563, 0.6671, 0.5628], ["O", 0.9427, 0.8406, 0.3605], ["Sc", 0.7687, 0.3269, 0.9843], ["O", 0.1856, 0.9926, 0.8139], ["O", 0.154, 0.4962, 0.0182], ["Sc", 0.2546, 0.1594, 0.8367], ["Sc", 0.7173, 0.1202, 0.4925], ["O", 0.606, 0.2995, 0.907], ["Sc", 0.8105, 0.1394, 0.2107], ["O", 0.1662, 0.7419, 0.8022], ["O", 0.5825, 0.011, 0.041], ["O", 0.867, 0.3744, 0.8332], ["O", 0.8155, 0.9964, 0.588], ["O", 0.1649, 0.7733, 0.2776], ["O", 0.4364, 0.2456, 0.1279], ["Sc", 0.2751, 0.8806, 0.3744], ["O", 0.2808, 0.7798, 0.0216], ["O", 0.04, 0.7586, 0.0767], ["O", 0.4599, 0.0864, 0.796], ["Sc", 0.7799, 0.8009, 0.2466], ["Sc", 0.2649, 0.4081, 0.6263], ["Hf", 0.033, 0.6644, 0.6745], ["O", 0.6441, 0.0584, 0.3205], ["O", 0.0996, 0.2453, 0.8924], ["Sc", 0.5304, 0.234, 0.2902], ["O", 0.9222, 0.3816, 0.3218], ["O", 0.7996, 0.1402, 0.9912], ["Sc", 0.6111, 0.3993, 0.5174]]}, "structure_after_r2scan": {"lattice_angstrom": [[11.032, -0.022, -0.182], [-0.022, 10.568, 0.054], [-0.182, 0.054, 10.949]], "sites_fractional": [["O", 0.3329, 0.5009, 0.4897], ["Sc", 0.4418, 0.8904, 0.0818], ["Sc", 0.5486, 0.9101, 0.3951], ["Sc", 0.5973, 0.6564, 0.0162], ["O", 0.363, 0.3078, 0.896], ["O", 0.1519, 0.3406, 0.4616], ["O", 0.9407, 0.949, 0.9025], ["Sc", 0.9574, 0.9818, 0.4902], ["Sc", 0.5306, 0.9169, 0.7512], ["Sc", 0.4562, 0.1646, 0.6172], ["O", 0.8917, 0.454, 0.0749], ["O", 0.493, 0.4097, 0.347], ["Sc", 0.04, 0.4316, 0.8714], ["Sc", 0.2074, 0.8873, 0.6664], ["O", 0.6276, 0.5379, 0.1525], ["O", 0.3818, 0.8018, 0.7045], ["O", 0.5532, 0.7717, 0.1816], ["O", 0.9456, 0.5995, 0.515], ["Sc", 0.0255, 0.6562, 0.362], ["O", 0.2845, 0.9852, 0.5306], ["Sc", 0.1235, 0.8722, 0.943], ["Hf", 0.3435, 0.691, 0.8603], ["O", 0.6845, 0.5371, 0.3916], ["O", 0.4943, 0.7956, 0.9156], ["O", 0.6997, 0.918, 0.8141], ["Sc", 0.7733, 0.4649, 0.2479], ["O", 0.777, 0.3024, 0.5365], ["Sc", 0.7637, 0.6579, 0.5134], ["O", 0.3376, 0.206, 0.3491], ["Sc", 0.8597, 0.898, 0.7367], ["O", 0.4245, 0.7592, 0.4179], ["O", 0.6919, 0.7987, 0.4065], ["Sc", 0.3245, 0.4088, 0.0514], ["O", 0.5044, 0.3412, 0.6635], ["O", 0.4305, 0.551, 0.9604], ["O", 0.2097, 0.3027, 0.1684], ["O", 0.3853, 0.9669, 0.2515], ["Sc", 0.2028, 0.1529, 0.4741], ["O", 0.357, 0.5497, 0.7284], ["O", 0.1214, 0.0149, 0.0765], ["O", 0.8508, 0.9549, 0.1621], ["Sc", 0.7867, 0.5391, 0.7698], ["Sc", 0.9484, 0.2877, 0.4773], ["O", 0.0213, 0.8652, 0.6395], ["Sc", 0.9044, 0.6459, 0.0375], ["O", 0.8399, 0.7143, 0.6843], ["Hf", 0.2682, 0.119, 0.1821], ["O", 0.2796, 0.221, 0.6486], ["O", 0.0987, 0.482, 0.7044], ["Hf", 0.4941, 0.1612, 0.9716], ["O", 0.698, 0.29, 0.1947], ["O", 0.9747, 0.2012, 0.151], ["Sc", 0.7574, 0.9563, 0.9856], ["O", 0.8731, 0.6429, 0.2375], ["O", 0.6644, 0.5503, 0.6288], ["O", 0.1227, 0.5282, 0.2696], ["O", 0.759, 0.7593, 0.0388], ["O", 0.1533, 0.0314, 0.3178], ["O", 0.8711, 0.1267, 0.3888], ["Sc", 0.2902, 0.4049, 0.3363], ["O", 0.3509, 0.5399, 0.1971], ["O", 0.3383, 0.0592, 0.0141], ["O", 0.5588, 0.2176, 0.4768], ["O", 0.6686, 0.5337, 0.8951], ["O", 0.5537, 0.9879, 0.5726], ["Sc", 0.2003, 0.6464, 0.1423], ["Sc", 0.0373, 0.9115, 0.2113], ["Sc", 0.0353, 0.3778, 0.1819], ["Sc", 0.99, 0.1255, 0.985], ["O", 0.0451, 0.1333, 0.5506], ["O", 0.9527, 0.6095, 0.8559], ["Sc", 0.5191, 0.592, 0.2832], ["Sc", 0.5, 0.4318, 0.8211], ["O", 0.1832, 0.718, 0.5504], ["Sc", 0.3581, 0.6651, 0.5661], ["O", 0.9458, 0.8408, 0.3605], ["Sc", 0.7632, 0.3356, 0.9791], ["O", 0.1864, 0.9922, 0.8123], ["O", 0.1604, 0.5019, 0.0123], ["Sc", 0.25, 0.1637, 0.8296], ["Sc", 0.7159, 0.1208, 0.4933], ["O", 0.6014, 0.2955, 0.9103], ["Sc", 0.81, 0.1407, 0.213], ["O", 0.1663, 0.739, 0.8042], ["O", 0.5854, 0.0121, 0.0386], ["O", 0.8641, 0.3751, 0.8339], ["O", 0.8152, 0.9977, 0.5922], ["O", 0.1621, 0.7741, 0.2801], ["O", 0.4334, 0.245, 0.128], ["Sc", 0.2767, 0.8798, 0.3758], ["O", 0.2839, 0.7789, 0.023], ["O", 0.0424, 0.7599, 0.0762], ["O", 0.4558, 0.0842, 0.7937], ["Sc", 0.7704, 0.8003, 0.2399], ["Sc", 0.2444, 0.4103, 0.6195], ["Hf", 0.03, 0.6662, 0.6748], ["O", 0.6414, 0.0599, 0.3201], ["O", 0.0994, 0.246, 0.8947], ["Sc", 0.5318, 0.2341, 0.2892], ["O", 0.9234, 0.3821, 0.3227], ["O", 0.8036, 0.1473, 0.9962], ["Sc", 0.6116, 0.3997, 0.5177]]}, "run_times": ["r²SCAN and HSE06 on the channel's crystal in our DFT code (8 atoms): 28 s on 16 vCPUs (AMD EPYC).", "melt and quench of the insulator on the channel with PET-MAD, 10 runs (248 atoms): 587 to 1,002 s each on 16 vCPUs (AMD EPYC, Intel Xeon).", "r²SCAN relaxation of the stack in our DFT code, 10 runs (248 atoms): 270 to 643 s each on 16 vCPUs (AMD EPYC, Intel Xeon).", "melt, quench and vibrations of the glass with PET-MAD, on its energy's gradient, 6 runs (102 atoms): 3,216 to 3,422 s each on 4 vCPUs (AMD EPYC).", "r²SCAN relaxation of the glass in our DFT code, 6 runs (102 atoms): 99 to 364 s each on 16 vCPUs (AMD EPYC, Intel Xeon).", "levels of the glass in our DFT code, once with HSE06 and twice with dielectric-dependent PBE0, 6 runs (102 atoms): 212 to 529 s each on 16 vCPUs (AMD EPYC, Intel Xeon)."]}